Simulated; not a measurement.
{"formula": "K2PaF6", "space_group": "P4_2/mnm", "property": "magnetic ordering temperature, exchange couplings and magnons", "method": {"name": "r²SCAN fit to collinear orders' energies, with a classical Monte Carlo", "program": "The DFT code and UppASD 6.0.2", "known_error": "Our tests had too few crystals with such spins to give its error."}, "notes": ["These values belong to the calculated collinear order, which may well not be the real one, and another order would have others.", "The couplings are from the energies of collinear orders, with the relaxed crystal held. 10 runs were made, in cells of up to 36 atoms. The k-meshes have 12 to 32 points.", "The remaining notes are on the crystal's structure and ground state.", "Few compounds of Pa have been made, so a missing competing phase is likelier than usual.", "A partly filled 5f shell has several states in r²SCAN, and a calculation can end in one that is up to 0.1 eV per atom above the lowest, with another gap and another ranking of the magnetic orders.", "r²SCAN puts the filled 5f levels of protactinium too high and the empty ones too low, so the real gap may be much wider than r²SCAN's, as it was by 1.5 to 2 eV in our tests of three dioxides.", "With spin–orbit coupling a gap in r²SCAN is usually too narrow, so it needn't be nearer the real one than the gap without.", "r²SCAN can choose the wrong magnetic order, or give one to a crystal that really has none."], "caution": "The crystal's structure or ground state is in some doubt; see the notes after the results.", "structure": {"cell": {"a": 5.698, "c": 11.775}, "sites": [["K", "4e", 0, 0, 0.3352], ["Pa", "2a", 0, 0, 0], ["F", "4f", 0.2738, 0.2738, 0], ["F", "8j", 0.3197, 0.3197, 0.3595]], "relaxed_in": "r²SCAN", "starting_structure": "a calculated one from the Open Quantum Materials Database"}, "values": {"curie_temperature_K": null}, "ground_state": {"method": "r²SCAN", "program": "dft", "energy_above_hull_meV_per_atom": 59, "magnetic_order": "ferromagnetic", "kind_of_order_is_decided_in_this_method": false}, "notes_on_the_results": {"notes": ["Because of the f moments of Pa, none of the figures below is given as a value.", "They are fitted to E = −Σ J e·e over pairs of unit vectors, so a positive J favours parallel spins. There are 3 couplings, out to 8.1 Å, which take in those of longer bonds. The fit has no separate term for one bond within that reach, at 8.06 Å, so its coupling is either missing or taken in by others. The fit misses the energies by 0.00 meV per spin, where those energies span 0.02 meV per spin. The spins are Pa 1.0 μB, by the orders' net moments. Spin–orbit coupling is left out, and the functional describes the f moments of Pa badly, so what follows may be far from the truth.", "No coupling reaches 0.01 meV, so its spins are as good as free, and there are no values.", "The remaining notes are on the crystal's structure and ground state.", "The crystal lies 59 meV per atom above another structure of this formula, one built by analogy with a form of K₂UF₆, in space group Immm.", "The ground state's moments on protactinium are the spins alone, without the orbital moments that spin–orbit coupling brings. The real moments on protactinium, and their order, may be quite different, or they may vanish.", "The magnetic order is undecided, since the lowest states are too close to rank with confidence."]}, "run_times": {"this_property": ["r²SCAN single point, 7 runs (spin-polarised): from 21 s (18 atoms, 32 k-points) to 94 s (36 atoms, 12 k-points) on 4 vCPUs (Intel Xeon), summing to 7.1 min.", "r²SCAN single point, 3 runs (36 atoms, spin-polarised): from 12 s (18 k-points) to 32 s (12 k-points) on 16 vCPUs, summing to 61 s.", "Together these used 45 vCPU-minutes."]}}